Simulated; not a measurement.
{"step": "N(CH3)3* → CH3N(CH2)CH3* + H*", "face": "Ru(0001)", "about": "Part of a network of reactions for the thermal atomic layer deposition of Ru on itself. The slab was cut from the crystal at rev-vdW-DF2's lattice (a = 2.711, c = 4.276 Å), and is 6.4 Å thick, with its lowest 50% of atoms held. In rev-vdW-DF2's tests of this slab with Cl, CO and an adatom, a finer k-mesh than the energies' moved an energy of adsorption by up to 0.01 eV (0.5%), a wider cell (where the site was the same) by 0.01 eV (0.6%), and more held layers by 0.07 eV (3.3%), where the percentages are of those energies' mean size.", "method": "Plane-wave PAW DFT in our DFT code. rev-vdW-DF2 made the structures and vibrations, from starts that learned potentials proposed, and r²SCAN+rVV10, optB88-vdW and RPBE are single points on those structures. optB88-vdW is close kin to rev-vdW-DF2, so their agreement shows little, and RPBE has no dispersion, so it binds large fragments too weakly. A star marks what is adsorbed. Each fragment is alone in its cell on a clean face, where a film that grows is crowded and rough. Energies are electronic, with no zero-point energy unless they say so. The slab is Ru64, with its lowest 32 atoms held, in a cell of 1.02 nm² by 25 Å, with a dipole correction. Its k-mesh is 2×2 shifted for structures and 3×3 shifted for energies, which are extrapolated from a Gaussian smearing of 0.2 eV. Each energy had a search for lower electronic states. rev-vdW-DF2's also tested for a magnet, and the other methods have spin only where it found one. Wavenumbers are with the slab held still, so by the reduced mass the stretch of a bond to one of its atoms is too low, by up to about half where that atom is much the lighter. Reactants and products are each at their lowest found, and apart, from runs that aren't among those timed here. Free molecules and solids were relaxed in rev-vdW-DF2 too, in cells and meshes of their own, and each method has one cutoff for them and the slab. Atoms count as bonded within 1.22 times the sum of their covalent radii plus 0.1 Å, and hollows of different stacking aren't told apart.", "search": "The learned potential PET-MAD began 18 scans and 40 guesses with the bonds half made, and refined the lowest, which it also tried at 24 other places. Another learned potential climbed from 32 copies of the lowest tops. DFT tried 2 of the lowest paths, and a lower one may exist. Moves between sites and conformers are taken to be faster than the step. One calculator jumped between all these structures, which is the likely cause of any warning on its trajectory's energy.", "known_errors": ["Against 15 barriers of small molecules on Ru, Rh, Ir and NiAl, derived from measurements (three are those of functionals that match molecular beams, one of them RPBE), the mean absolute error was 0.41 eV (46% of the mean size) in rev-vdW-DF2, 0.50 (55%) in r²SCAN+rVV10, 0.35 (39%) in optB88-vdW and 0.16 (18%) in RPBE. On average rev-vdW-DF2 put the 7 from the gas 0.56 eV (77%) too low, the 5 splittings on the surface 0.29 eV (31%) too low and the 3 recombinations 0.28 eV (22%) too high. In rev-vdW-DF2, 29 differences between them of over 0.2 eV (0.87 on average) were 58% off, and 86% had the right sign. So rev-vdW-DF2 missed our pass mark (0.2 eV and 25%, with differences under 50% off and 85% right in sign). RPBE met it. Trends between faces are barely tested. No measured case had a halogen, a precursor or a large ligand, or was on Mo or a silicide.", "A random 162 steps were searched again on PET-MAD alone, about three times as hard and from another seed. In rev-vdW-DF2 its top was over 0.1 eV lower (about 14% of a typical barrier) in 24, and that much higher in 11. Only 10 of the lower ones were converged saddles that lead to the products, and those were at most 0.5 eV lower.", "As a test of the program alone, VASP made r²SCAN+rVV10 single points on the same structures for 1099 steps of smaller fragments without spin. Its barriers differed from our DFT code's by a mean 0.004 eV (0.6% of their mean size), and by at most 0.03."], "outcome": "The top is a saddle that was converged on DFT's forces, with a negative curvature along its mode. DFT relaxations from its two sides gave the structures before and after it. Those could stop at 0.05 eV/Å, so either may be a shelf and no true minimum.", "top_above_the_reactants_eV": {"rev-vdW-DF2": 0.64, "r²SCAN+rVV10": 0.66, "optB88-vdW": 0.75, "RPBE": 0.77, "range": "0.13 eV, 18% of their mean size (0.11 eV without RPBE)"}, "top_above_the_free_molecule_eV": {"rev-vdW-DF2": -0.67, "r²SCAN+rVV10": -0.9, "optB88-vdW": -0.61, "RPBE": 0.69, "range": "1.59 eV, 222% of their mean size (0.29 eV without RPBE)", "signs": "differ, but only by RPBE's"}, "reaction_energy_eV": {"rev-vdW-DF2": -0.4, "r²SCAN+rVV10": -0.47, "optB88-vdW": -0.24, "RPBE": -0.15, "range": "0.32 eV, 102% of their mean size (0.23 eV without RPBE)", "signs": "agree"}, "rates": {"about": "By transition-state theory, at kT/h over the highest in free energy of the top and the two sides, with no tunnelling, diffusion or count of equivalent paths. Where two fragments meet, a constant is per site, and is to be multiplied by both coverages. The adsorbate's atoms vibrate harmonically on a rigid slab, with imaginary modes and those under 50 cm⁻¹ raised to that, which understates the entropy of what is loosely bound.", "°C": [200, 300, 400], "forward": {"rev-vdW-DF2_zero_point_change_to_the_top_eV": -0.16, "rev-vdW-DF2_prefactor_over_the_top_at_300_°C_per_s": "3.5e+12", "log10_rate_constant_per_s": {"rev-vdW-DF2": [7.4, 8.4, 9.0], "r²SCAN+rVV10": [7.2, 8.2, 8.9], "optB88-vdW": [6.2, 7.4, 8.2], "RPBE": [6.0, 7.2, 8.1], "range": [1.4, 1.2, 0.9], "range_without_RPBE": [1.2, 1.0, 0.8]}}, "backward": {"rev-vdW-DF2_zero_point_change_to_the_top_eV": 0.02, "rev-vdW-DF2_prefactor_over_the_top_at_300_°C_per_s": "2.0e+13", "log10_rate_constant_per_s": {"rev-vdW-DF2": [1.9, 4.0, 5.4], "r²SCAN+rVV10": [1.0, 3.2, 4.7], "optB88-vdW": [2.5, 4.4, 5.8], "RPBE": [3.2, 5.0, 6.3], "range": [2.2, 1.8, 1.6], "range_without_RPBE": [1.5, 1.2, 1.1]}}, "from_the_gas": {"about": "Of an ideal gas that is trapped at every collision, and then either leaves or takes this step, on 15 sites a nm².", "collisions_per_site_and_s_at_10_Pa": [11000.0, 9500.0, 8800.0], "log10_chance_per_collision": {"rev-vdW-DF2": [0.0, 0.0, 0.0], "r²SCAN+rVV10": [0.0, 0.0, 0.0], "optB88-vdW": [0.0, 0.0, 0.0], "RPBE": [-10.9, -9.6, -8.7], "range": [10.9, 9.6, 8.7], "range_without_RPBE": [0.0, 0.0, 0.0]}}}, "in_rev-vdW-DF2": {"apart": {"N(CH3)3*": "N to 1 Ru", "CH3N(CH2)CH3*": "C to 2 Ru; N to 1 Ru", "H*": "H to 3 Ru"}, "along_the_path": {"before": {"eV_against_the_top_on_the_structures_mesh": -0.63, "parting_C1–H4_Å": 1.1, "bonded": "N to 1 Ru"}, "top": {"eV_against_the_top_on_the_structures_mesh": 0.0, "parting_C1–H4_Å": 1.51, "bonded": "C to 1 Ru; H to 1 Ru; N to 1 Ru"}, "after": {"eV_against_the_top_on_the_structures_mesh": -0.89, "parting_C1–H4_Å": 2.81, "bonded": "C to 2 Ru; H to 1 Ru; H to 3 Ru; N to 1 Ru"}}, "at_the_top": {"bonds_to_the_slab_Å": {"C1–Ru(s)": [2.29], "H4–Ru(s)": [1.7], "N5–Ru(s)": [2.26]}, "own_bonds_Å": {"C1–N5": 1.48, "N5–C6": 1.48, "N5–C10": 1.48}, "bader_charge_e": -0.06, "bader_charges_e": {"C1": 0.12, "N5": -0.93, "C6": 0.28, "C10": 0.28}, "work_function_eV": {"clean": 5.3, "with_it": 4.13}, "d_band_centre_of_the_bonded_atoms_when_clean_eV": -1.46, "largest_move_of_a_slab_atom_Å": 0.08, "wavenumbers_cm-1": "991i 66 102 108 199 216 287 302 366 411 446 463 568 725 811 953 984 1050 1074 1122 1157 1213 1221 1377 1389 1406 1413 1423 1429 1437 1736 2880 2892 2917 2948 2965 2990 3011 3013", "structure_Å": "C1 0.00 0.00 2.26; H2 -1.07 -0.24 2.36; H3 0.27 0.66 3.10; H4 0.71 1.01 1.39; N5 0.82 -1.23 2.27; C6 2.12 -0.98 2.95; H7 2.76 -1.86 2.85; H8 2.63 -0.12 2.47; H9 1.94 -0.75 4.02; C10 0.12 -2.31 3.01; H11 0.73 -3.23 2.96; H12 -0.85 -2.51 2.55; H13 -0.02 -2.02 4.07; Ru(s) -0.29 0.62 0.07; Ru(s) 1.06 -1.70 0.07"}}, "notes": ["No barrier was sought between the gas and its adsorbed state."], "run_times": ["a search for a fragment's poses with the learned potential PET-MAD (77 atoms): 395 s on 16 vCPUs (Intel Xeon).", "a search for a step's saddles with the learned potential PET-MAD (77 atoms): 674 s on 16 vCPUs (AMD EPYC).", "rev-vdW-DF2 search for a saddle and its ends in our DFT code, with the learned potential PET-MAD choosing the steps (77 atoms): 952 s on 16 vCPUs (Intel Xeon).", "rev-vdW-DF2 relaxation of a slab in our DFT code (64 atoms): 29 s on 16 vCPUs (AMD EPYC).", "rev-vdW-DF2 single point on a slab in our DFT code, with a search for lower electronic states, 3 runs (64 to 77 atoms): 18 to 542 s each on 16 vCPUs (AMD EPYC).", "r²SCAN+rVV10 single point on a slab in our DFT code, with a search for lower electronic states, 2 runs (64 to 77 atoms): 115 to 212 s each on 16 vCPUs (AMD EPYC, Intel Xeon).", "optB88-vdW single point on a slab in our DFT code, with a search for lower electronic states, 2 runs (64 to 77 atoms): 35 to 208 s each on 16 vCPUs (AMD EPYC, Intel Xeon).", "RPBE single point on a slab in our DFT code, with a search for lower electronic states, 2 runs (64 to 77 atoms): 31 to 56 s each on 16 vCPUs (AMD EPYC, Intel Xeon).", "searches for saddles and their ends with a learned potential, and not DFT (77 atoms): 6 s on one shared H100.", "rev-vdW-DF2 force constants of an adsorbate by finite differences in our DFT code, 3 runs (77 atoms): 361 to 606 s each on 16 vCPUs (AMD EPYC, Intel Xeon)."]}